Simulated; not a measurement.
{"formula": "La2Rh5InSi2", "space_group": "P4/mbm", "property": "Bader charges", "method": {"name": "r²SCAN, with Bader's analysis of the density", "program": "our DFT code", "known_error": "In our tests on over 100 crystals, our DFT code's and VASP's mean charges of an element differed by 0.01 e in the median, and by about 0.3 e at most, in perchlorates, where our DFT code's match a calculation with all the electrons."}, "notes": ["A Bader charge is not an oxidation state: in a salt it's usually smaller, and in an alloy it also counts how the atoms share the space.", "Our own script averages the atoms' charges, and gives any maximum of the density on a bond between two like atoms of a non-metal or metalloid to those atoms.", "Electrons between the atoms, as in an electride, count as an atom's unless the density has a maximum there."], "structure": {"cell": {"a": 10.096, "c": 3.507}, "sites": [["La", "4g", 0.178, 0.678, 0], ["Rh", "2c", 0, 0.5, 0.5], ["Rh", "8j", 0.0689, 0.2243, 0.5], ["In", "2a", 0, 0, 0], ["Si", "4g", 0.3805, 0.8805, 0]], "relaxed_in": "r²SCAN", "starting_structure": "a calculated one from the Alexandria database"}, "values": {"mean_charges_e": {"La": 1.48, "Rh": -0.86, "In": 0.29, "Si": 0.53}, "mean_basin_volumes_Å3": {"La": 19.2, "Rh": 19.6, "In": 20.0, "Si": 11.2}}, "ground_state": {"method": "r²SCAN", "program": "our DFT code", "energy_above_hull_meV_per_atom": 79, "magnetic_order": "none"}, "run_times": {"this_property": ["Our DFT code, r²SCAN single point with Bader charges (20 atoms, 252 k-points): 31 s on 16 vCPUs (Intel Xeon)."]}}